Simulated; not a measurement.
{"series": "Al in place of Co at the grain boundaries of CoSi2 (fluorite)", "what_changes": "the boundary", "about": "These values are gathered from the members' own records, and the series may have further members that aren't given here. A pair of members is compared in the methods that have both. The methods disagree on it if two put it in opposite orders, each by more than any stated margin, and it's otherwise too close to tell if one is within that margin. Signs are counted likewise. A percentage is null where the mean size is within the margin. Agreement between methods doesn't show that they're right.", "quantities": [{"quantity": "segregation energy, in eV: the guest's lowest form at the boundary less its lowest in the bulk, so negative where it's bound", "methods_and_checks": ["r²SCAN relaxations, from a learned potential's search, with the other methods as single points on those structures, scaled to their own lattices. They're at 0 K, with one guest in a small periodic cell. A guest is kept to its named sort of site, in the bulk too, though it may prefer another. In our tests on 6 cases in conducting compounds, twice the area moved the lowest segregation energy by 0.03 eV on average (3% of the mean size, and at most 0.05 eV), and the change in the work of separation by 0.02 eV on average (2% of the mean size, and at most 0.03 eV). Harder searches on other potentials found a form over 0.05 eV lower, in the bulk or at the boundary, in 1 of 20 random cases, and on the faces in 1 of 20. The wider cells were of NiAl, RuAl and TiN, the searches were in those, ZrN and TaN, and neither had a silicide or an antisite. Too few measurements could be compared to pass or fail our segregation energies in conducting compounds. Against the only one, a loosely measured free energy in NiAl, r²SCAN bound the guest too strongly, by 438% of the measured size."], "members": [{"member": "Σ3 (112)[1-10] symmetric tilt boundary", "r²SCAN": -0.59, "PBEsol": -0.63, "RPBE": -0.56}, {"member": "Σ9 (221)[1-10] symmetric tilt boundary", "r²SCAN": -0.81, "PBEsol": -0.87, "RPBE": -0.74}, {"member": "Σ11 (113)[1-10] symmetric tilt boundary", "r²SCAN": -0.89, "PBEsol": -0.92, "RPBE": -0.83}, {"member": "Σ5 (310)[001] symmetric tilt boundary", "r²SCAN": -2.25, "PBEsol": -2.19, "RPBE": -1.96}], "agreement": {"margin": 0.05, "all methods": {"on_each_member's_sign": {"agree": 4, "disagree": 0}, "on_each_pair's_order": {"agree": 5, "disagree": 0, "too_close_to_tell": 1}}, "PBEsol against r²SCAN": {"on_each_member's_sign": {"agree": 4, "disagree": 0}, "on_each_pair's_order": {"agree": 5, "disagree": 0, "too_close_to_tell": 1}, "mean_difference": -0.0175, "mean_absolute_difference_as_percent_of_the_mean_size": 4.2, "mean_absolute_difference_in_changes_between_members_as_percent_of_their_mean_size": 7.3}, "RPBE against r²SCAN": {"on_each_member's_sign": {"agree": 4, "disagree": 0}, "on_each_pair's_order": {"agree": 6, "disagree": 0}, "mean_difference": 0.113, "mean_absolute_difference_as_percent_of_the_mean_size": 9.9, "mean_absolute_difference_in_changes_between_members_as_percent_of_their_mean_size": 15.6}}}, {"quantity": "change in the ideal work of separation, in eV for each guest, when the boundary is parted into two free faces, with the guest in its lowest form on or just under either face", "methods_and_checks": ["r²SCAN relaxations, from a learned potential's search, with the other methods as single points on those structures, scaled to their own lattices. They're at 0 K, with one guest in a small periodic cell. A guest is kept to its named sort of site, in the bulk too, though it may prefer another. In our tests on 6 cases in conducting compounds, twice the area moved the lowest segregation energy by 0.03 eV on average (3% of the mean size, and at most 0.05 eV), and the change in the work of separation by 0.02 eV on average (2% of the mean size, and at most 0.03 eV). Harder searches on other potentials found a form over 0.05 eV lower, in the bulk or at the boundary, in 1 of 20 random cases, and on the faces in 1 of 20. The wider cells were of NiAl, RuAl and TiN, the searches were in those, ZrN and TaN, and neither had a silicide or an antisite. Too few measurements could be compared to pass or fail our changes to cohesion in conducting compounds. r²SCAN had the right sign for 0 of 2 guests that mechanical tests find to strengthen NiAl's boundaries, or for 2 of 2 with the guest left where the cut finds it. No other compound was checked."], "members": [{"member": "Σ3 (112)[1-10] symmetric tilt boundary", "note": "Relaxed again without the guest, the host of the lowest form on the faces ends in another form, 0.84 eV below the clean parted cell in r²SCAN. The guest's energies there count from that host, whose final single point has forces of up to 0.46 eV/Å. If it takes that form only once the guest has gone, they're too high by as much. In r²SCAN, on the faces, the cell without the guest is magnetic, which may be an artefact. So its faces are metastable, and the value of a guest that disturbs them is unsure by up to about 0.9 eV.", "r²SCAN": -2.13, "PBEsol": -2.15, "RPBE": -1.87}, {"member": "Σ9 (221)[1-10] symmetric tilt boundary", "r²SCAN": -1.06, "PBEsol": -1.05, "RPBE": -0.83}, {"member": "Σ11 (113)[1-10] symmetric tilt boundary", "note": "In r²SCAN, on the faces, the cell without the guest is magnetic, which may be an artefact. So its faces are metastable, and the value of a guest that disturbs them is unsure by up to about 0.6 eV.", "r²SCAN": -1.48, "PBEsol": -1.48, "RPBE": -1.19}, {"member": "Σ5 (310)[001] symmetric tilt boundary", "note": "In r²SCAN and RPBE, on the faces, the cell without the guest is magnetic, which may be an artefact. So its faces are metastable, and the value of a guest that disturbs them is unsure by up to about 0.6 eV. ", "r²SCAN": -0.63, "PBEsol": -0.84, "RPBE": -0.65}], "agreement": {"margin": 0.05, "all methods": {"on_each_member's_sign": {"agree": 4, "disagree": 0}, "on_each_pair's_order": {"agree": 6, "disagree": 0}}, "PBEsol against r²SCAN": {"on_each_member's_sign": {"agree": 4, "disagree": 0}, "on_each_pair's_order": {"agree": 6, "disagree": 0}, "mean_difference": -0.055, "mean_absolute_difference_as_percent_of_the_mean_size": 4.5, "mean_absolute_difference_in_changes_between_members_as_percent_of_their_mean_size": 13.8}, "RPBE against r²SCAN": {"on_each_member's_sign": {"agree": 4, "disagree": 0}, "on_each_pair's_order": {"agree": 6, "disagree": 0}, "mean_difference": 0.19, "mean_absolute_difference_as_percent_of_the_mean_size": 15.1, "mean_absolute_difference_in_changes_between_members_as_percent_of_their_mean_size": 19.5}}}]}